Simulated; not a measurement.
{"material": "amorphous Hf₅₅Al₂₇Si₁₈ oxide", "family": "amorphous high-κ oxides", "design": {"base": "Hf", "second": "Si", "second_percent": 18, "third": "Al", "third_percent": 27, "fourth": null, "fourth_percent": 0, "nitrogen": 0}, "nominal_atomic_percent": {"Al": 9.42, "Hf": 19.2, "O": 65.1, "Si": 6.28}, "method": "One cell of this glass, which learned potentials quenched from the melt and DFT then relaxed. One cell's values scatter about the glass's. Springs kept the hot anions from pairing. So fast a quench leaves more disorder than a real glass has, and the composition may really crystallise or unmix. VASP then calculated the cells in r²SCAN+rVV10 at one k-point, without spin. A cell counts as relaxed if no force is over 0.15 eV/Å. A learned potential proposes how the ions follow a strain or a field, and directions in which it slides are pinned. That can leave one cell's modulus a fifth too high. The moduli are Voigt's averages, an upper bound. Neighbours are counted within 1.32 times the cation's usual distance to its three nearest anions, and their means are over the cations. The mean bond length averages each kind of bond's median. The formation energy is from the elements' crystals and molecules, whose runs had their own cutoff and k-meshes, with no correction. The electrons' responses are plain r²SCAN's. The spectrum is of independent electrons on a finer mesh, with the empty bands raised by HSE06's shift. Tauc's line is fitted where α is 30,000 to 200,000 per cm, and no gap is given where it ends well below the cells' lowest transitions. The index is at 633 nm, from ε∞ in a finite field, with that spectrum's dispersion.", "check_against_measurements": {"summary": "Against measurements on dense films and bulk glasses of oxides and oxynitrides, this method's mean error, and its root-mean-square error in a change, were: density 1% low and 5% (45 cases); Young's modulus 18% low and 21% (29 cases); index 1% high and 3% (34 cases); dielectric constant κ 3% low and 37% (76 cases); Tauc gap 13% low and 23% (31 cases, and 1 with no value). Over amorphous materials of all sorts, they were 1% high and 2% for 50 bond lengths, and 1% high and 13% for 53 coordination numbers. No formation energy or thermal conductivity was compared.", "properties": {"density": {"bar": "met", "least_change_taken_as_resolved": "12%"}, "Young's modulus": {"bar": "missed, with an error in a change of 21% (23% among films), against a bar of 11% and 64% for predicting no change", "least_change_taken_as_resolved": "26%"}, "refractive index": {"bar": "missed, with an error in a change of 4.1% among films, against a bar of 3.5% and 19% for predicting no change", "least_change_taken_as_resolved": "7%"}, "dielectric constant κ": {"bar": "missed, with an error in a change of 37% (45% among films), against a bar of 15% and 90% for predicting no change", "least_change_taken_as_resolved": "57%"}, "Tauc gap": {"bar": "missed, with an error in a change of 23%, against a bar of 9% and 39% for predicting no change", "least_change_taken_as_resolved": "26%"}, "mean bond length": {"bar": "missed, with an error in a change of 2.7% among films, against a bar of 2% and 22% for predicting no change", "least_change_taken_as_resolved": "4%"}, "mean coordination number": {"bar": "missed, with an error in a change of 13% (15% among films), against a bar of 10% and 69% for predicting no change", "least_change_taken_as_resolved": "17%"}}}, "atoms_in_the_cell": {"Al": 8, "Hf": 19, "O": 64, "Si": 7}, "density_g_per_cm3": 6.655, "youngs_modulus_gpa": 121.447, "mean_coordination": 5.382, "mean_bond_length_angstrom": 1.967, "formation_energy_ev_per_atom": -3.417, "bulk_modulus_gpa": 94.8, "shear_modulus_gpa": 47.201, "failures": [], "structure_from_the_learned_potential": {"cubic_cell_side_angstrom": 10.678, "positions_angstrom": {"Al": [[6.093, 3.961, 2.578], [1.109, 4.481, 3.379], [2.133, 2.78, 5.127], [4.313, 1.232, 3.817], [3.678, 8.145, 0.586], [8.59, 4.221, 1.212], [9.26, 2.589, 9.29], [7.844, 10.67, 7.695]], "Hf": [[8.204, 1.387, 1.946], [10.319, 10.626, 10.328], [10.538, 9.609, 2.975], [5.02, 10.368, 9.719], [1.967, 4.515, 7.987], [10.257, 6.912, 5.37], [1.79, 1.165, 8.085], [6.648, 2.149, 5.247], [3.944, 3.411, 10.465], [9.476, 5.735, 9.446], [5.873, 6.7, 5.227], [1.192, 7.934, 9.066], [6.303, 2.829, 8.409], [0.54, 6.83, 1.392], [3.77, 5.626, 2.905], [4.632, 6.302, 8.719], [2.701, 7.05, 6.162], [4.733, 10.492, 6.487], [7.516, 9.509, 4.861]], "O": [[0.783, 2.785, 3.904], [7.986, 2.39, 3.824], [3.214, 9.377, 5.803], [9.734, 0.945, 3.284], [5.645, 5.15, 3.874], [8.792, 5.729, 6.098], [10.247, 7.731, 7.657], [6.126, 10.221, 8.041], [8.083, 8.935, 6.857], [1.106, 5.849, 6.348], [5.807, 8.753, 5.607], [3.479, 9.969, 0.417], [5.536, 4.45, 9.256], [2.109, 7.536, 0.129], [5.242, 1.818, 9.812], [5.412, 2.598, 3.616], [1.02, 0.033, 1.238], [3.201, 5.166, 9.721], [9.608, 3.237, 5.381], [7.141, 3.022, 1.468], [5.623, 0.385, 4.715], [7.08, 7.916, 1.378], [7.97, 1.651, 8.472], [0.026, 5.762, 3.858], [10.32, 7.753, 10.366], [9.468, 8.859, 4.575], [6.611, 10.395, 0.38], [3.529, 5.335, 7.122], [9.866, 5.391, 0.709], [5.405, 1.899, 6.913], [4.818, 8.122, 9.868], [3.45, 0.385, 2.654], [0.738, 5.742, 9.024], [3.612, 0.151, 8.221], [4.183, 7.249, 1.948], [2.67, 4.295, 4.275], [9.056, 9.931, 1.22], [7.3, 10.21, 2.853], [2.959, 7.624, 8.052], [1.169, 9.959, 9.193], [1.871, 5.309, 2.009], [2.854, 1.923, 0.671], [7.312, 3.627, 6.603], [1.168, 8.23, 2.592], [7.55, 5.404, 2.12], [7.809, 0.574, 5.972], [3.297, 1.479, 5.218], [9.405, 7.491, 2.323], [9.629, 3.33, 2.377], [8.08, 7.097, 8.937], [1.141, 8.258, 5.559], [5.823, 6.452, 7.145], [0.068, 1.601, 9.071], [4.626, 4.283, 1.576], [1.257, 10.435, 4.079], [3.956, 6.851, 4.648], [9.6, 3.997, 7.955], [7.358, 7.415, 3.959], [1.542, 2.877, 6.77], [8.413, 3.998, 10.052], [8.907, 9.788, 8.944], [2.714, 2.839, 8.913], [9.19, 1.609, 0.214], [1.058, 0.09, 6.613]], "Si": [[8.808, 8.3, 8.154], [7.451, 9.463, 1.375], [2.633, 0.459, 1.293], [1.664, 9.83, 5.476], [8.883, 4.16, 6.483], [7.896, 6.962, 2.455], [9.765, 2.545, 3.857]]}}, "structure_relaxed_by_dft": {"cubic_cell_side_angstrom": 10.64, "positions_angstrom": {"Al": [[6.109, 3.967, 2.545], [0.919, 4.385, 3.248], [2.13, 2.775, 5.1], [4.328, 1.206, 3.785], [3.702, 8.11, 0.584], [8.63, 4.243, 1.207], [9.231, 2.461, 9.316], [7.812, 10.633, 7.64]], "Hf": [[8.002, 1.266, 1.871], [10.32, 10.438, 10.312], [10.459, 9.535, 2.922], [4.995, 10.342, 9.664], [1.964, 4.578, 7.992], [10.189, 6.918, 5.409], [1.775, 1.208, 8.075], [6.685, 2.139, 5.189], [3.943, 3.405, 10.427], [9.377, 5.599, 9.232], [5.806, 6.646, 5.199], [1.227, 7.963, 8.998], [6.297, 2.82, 8.364], [0.562, 6.863, 1.285], [3.677, 5.552, 2.893], [4.663, 6.302, 8.683], [2.687, 7.101, 6.141], [4.676, 10.492, 6.444], [7.447, 9.438, 4.86]], "O": [[0.799, 2.647, 3.906], [7.998, 2.429, 3.696], [3.155, 9.373, 5.752], [9.657, 0.961, 3.082], [5.597, 5.075, 3.882], [8.827, 5.67, 6.233], [10.144, 7.636, 7.76], [6.094, 10.199, 7.979], [8.021, 8.834, 6.831], [1.1, 5.912, 6.448], [5.722, 8.695, 5.581], [3.479, 9.926, 0.408], [5.541, 4.44, 9.213], [2.165, 7.481, 0.066], [5.228, 1.819, 9.771], [5.468, 2.52, 3.51], [1.033, 0.009, 1.237], [3.228, 5.187, 9.671], [9.58, 3.159, 5.333], [7.188, 3.039, 1.423], [5.647, 0.378, 4.701], [7.007, 7.807, 1.397], [7.932, 1.616, 8.439], [0.054, 5.747, 3.984], [10.444, 8.25, 10.453], [9.406, 8.841, 4.548], [6.565, 10.394, 0.445], [3.533, 5.386, 7.093], [9.707, 5.558, 0.566], [5.411, 1.92, 6.841], [4.864, 8.129, 9.844], [3.445, 0.311, 2.674], [0.711, 5.773, 9.118], [3.606, 0.199, 8.19], [4.145, 7.182, 1.941], [2.569, 4.266, 4.181], [8.95, 9.845, 1.238], [7.197, 10.08, 2.868], [3.02, 7.674, 8.028], [1.243, 9.965, 9.071], [1.771, 5.283, 1.944], [2.884, 1.912, 0.711], [7.33, 3.585, 6.579], [1.173, 8.165, 2.59], [7.54, 5.341, 2.166], [7.83, 0.564, 5.919], [3.328, 1.477, 5.199], [9.381, 7.447, 2.324], [9.838, 3.633, 2.466], [8.012, 7.078, 9.038], [1.056, 8.301, 5.683], [5.876, 6.402, 7.117], [0.071, 1.535, 9.086], [4.619, 4.266, 1.564], [1.184, 10.387, 4.032], [3.893, 6.794, 4.611], [9.634, 3.865, 7.926], [7.351, 7.325, 3.995], [1.594, 2.946, 6.755], [8.425, 3.908, 10.01], [8.822, 9.766, 8.899], [2.652, 2.872, 8.942], [9.137, 1.512, 0.26], [1.033, 0.228, 6.537]], "Si": [[8.702, 8.259, 8.182], [7.374, 9.353, 1.382], [2.634, 0.438, 1.309], [1.601, 9.852, 5.453], [8.911, 4.071, 6.459], [7.881, 6.902, 2.477], [9.755, 2.515, 3.77]]}}, "run_times": ["melt and quench on the learned potential PET-MAD-S 1.6 (with VASP's single points, to correct its pressure), 6 runs (98 to 103 atoms): 6,180 to 8,304 s each on 4 vCPUs (AMD EPYC, Intel Xeon).", "r²SCAN+rVV10 relaxation in VASP, 6 runs (98 to 103 atoms): 205 to 1,053 s each on 16 vCPUs (AMD EPYC, Intel Xeon).", "r²SCAN response to a field in VASP, 4 runs (98 to 103 atoms): 670 to 2,163 s each on 16 vCPUs (AMD EPYC, Intel Xeon).", "r²SCAN+rVV10 force constants in VASP, 4 runs (98 to 103 atoms): 436 to 2,237 s each on 16 vCPUs (AMD EPYC).", "r²SCAN+rVV10 elastic constants in VASP, 6 runs (98 to 103 atoms): 755 to 1,160 s each on 16 vCPUs (AMD EPYC, Intel Xeon).", "HSE06 levels in VASP, 4 runs (98 to 103 atoms): 125 to 277 s each on 16 vCPUs (AMD EPYC, Intel Xeon).", "r²SCAN optical spectrum in VASP, 4 runs (98 to 103 atoms): 457 to 801 s each on 16 vCPUs (AMD EPYC, Intel Xeon)."]}